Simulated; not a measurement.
{"formula": "CuMoO3F2", "space_group": "P2_1/m", "property": "electronic permittivity and Born charges", "method": {"name": "HSE06 perturbation theory, with the ions held, on the structure from r²SCAN, in its magnetic order", "program": "dft", "known_error": "In our tests of HSE06 on 15 magnetic insulators, beside four in which it gave no value or didn't finish, the electronic permittivity was typically 6% from the measured one, and no crystal's mean error was much over 10%, except in two compounds of Eu, whose values were 20 and 51% too high."}, "notes": ["The indices and the reflectance, at normal incidence, hold well below the gap and above the vibrations, and the polarisability is by Clausius and Mossotti's relation. A single permittivity is a mean over directions, and the single index and the reflectance follow from the mean electronic permittivity. The principal indices are listed lowest first, and the birefringence is their spread.", "Tensors have x along a and y in the plane of a and b, and a Born tensor is that of the atom at its site's listed position, with a row for each direction of the field. An element's sites are numbered in the structure's order.", "The structure's stability wasn't tested in HSE06.", "The remaining notes are on the crystal's structure and ground state.", "r²SCAN can choose the wrong magnetic order, or give one to a crystal that really has none."], "caution": "The crystal's structure or ground state is in some doubt; see the notes after the results.", "values": {"electronic_permittivity": 3.79, "refractive_index": 1.95, "principal_refractive_indices": [1.808, 1.902, 2.12], "birefringence": 0.311, "reflectance_below_the_gap": 0.103, "electronic_polarisability_Å3_per_formula_unit": 10.2, "electronic_permittivity_tensor": [[4.49, 0, -0.06], [0, 3.62, 0], [-0.06, 0, 3.27]], "born_charges_e": [{"site": "Cu", "mean": 2.44, "tensor": [[2.08, 0.15, -0.15], [0.42, 2.67, 0.7], [-0.38, -0.17, 2.57]]}, {"site": "Mo", "mean": 6.78, "tensor": [[9.88, 0, -0.04], [0, 5.76, 0], [0.21, 0, 4.72]]}, {"site": "O1", "mean": -3.1, "tensor": [[-7.58, 0, -0.09], [0, -0.72, 0], [-0.15, 0, -1.0]]}, {"site": "O2", "mean": -1.64, "tensor": [[-0.91, 0, -0.01], [-0.05, -2.44, -1.52], [-0.02, -1.03, -1.58]]}, {"site": "F", "mean": -1.42, "tensor": [[-1.28, -0.14, 0.15], [-0.18, -1.42, 0.66], [0.18, 0.91, -1.57]]}]}, "structure": {"cell": {"a": 3.656, "b": 9.633, "c": 5.223, "beta": 105.74}, "sites": [["Cu", "2a", 0, 0, 0], ["Mo", "2e", 0.2147, 0.25, 0.5277], ["O", "2e", 0.7442, 0.25, 0.6191], ["O", "4f", 0.1247, 0.1106, 0.3097], ["F", "4f", 0.3402, 0.1085, 0.8577]], "relaxed_in": "r²SCAN", "starting_structure": "a calculated one from the Open Quantum Materials Database"}, "ground_state": {"method": "r²SCAN", "program": "dft", "energy_above_hull_meV_per_atom": 0, "magnetic_order": "antiferromagnetic"}, "notes_on_the_results": {"notes": ["The remaining notes are on the crystal's structure and ground state.", "Without a U, the gap in r²SCAN of a compound with moments on an open d shell can be several times too narrow."]}, "run_times": {"this_property": ["HSE06 single point (28 atoms, 12 k-points, spin-polarised): 51 s on 16 vCPUs (Intel Xeon).", "HSE06 DFPT permittivity and Born charges with their ground state (28 atoms, 12 k-points, further k-points of its own for the field's response, spin-polarised): 8.3 min on 32 vCPUs (Intel Xeon).", "Together these used 4.7 vCPU-hours."]}}